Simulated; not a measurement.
{"formula": "BiInSn2Te4", "space_group": "I-4m2", "property": "Bader charges", "method": {"name": "r²SCAN+rVV10, with Bader's analysis of the density", "program": "our DFT code", "known_error": "In our tests on over 100 crystals, our DFT code's and VASP's mean charges of an element differed by 0.01 e in the median, and by about 0.3 e at most, in perchlorates, where our DFT code's match a calculation with all the electrons."}, "notes": ["A Bader charge is not an oxidation state: in a salt it's usually smaller, and in an alloy it also counts how the atoms share the space.", "Our own script averages the atoms' charges, and gives any maximum of the density on a bond between two like atoms of a non-metal or metalloid to those atoms.", "Electrons between the atoms, as in an electride, count as an atom's unless the density has a maximum there.", "The values leave out spin–orbit coupling."], "structure": {"cell": {"a": 6.342, "c": 12.64}, "sites": [["Bi", "2a", 0, 0, 0], ["In", "2c", 0, 0.5, 0.25], ["Sn", "2b", 0, 0, 0.5], ["Sn", "2d", 0, 0.5, 0.75], ["Te", "4e", 0, 0, 0.2499], ["Te", "4f", 0, 0.5, 0.5009]], "relaxed_in": "r²SCAN+rVV10", "starting_structure": "a calculated one from the Alexandria database"}, "values": {"mean_charges_e": {"Bi": 0.59, "In": 0.61, "Sn": 0.67, "Te": -0.63}, "mean_basin_volumes_Å3": {"Bi": 28.8, "In": 24.7, "Sn": 26.0, "Te": 37.2}}, "ground_state": {"method": "r²SCAN+rVV10", "program": "our DFT code", "energy_above_hull_meV_per_atom": 48, "magnetic_order": "none"}, "notes_on_the_results": {"notes": ["The remaining notes are on the crystal's structure and ground state.", "Spin–orbit coupling takes the ground state's density of states at the Fermi level from 0.21 to 0.07 per eV per atom."]}, "run_times": {"this_property": ["Our DFT code, r²SCAN+rVV10 single point with Bader charges (8 atoms, 392 k-points): 38 s on 4 vCPUs (AMD EPYC)."]}}